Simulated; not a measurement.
{"formula": "SrSc4Pd5", "space_group": "P4/mmm", "property": "relaxed structure and formation energy", "method": {"name": "r²SCAN", "program": "dft", "known_error": "On alloys and other crystals with few anions or none in our tests, it missed measured formation enthalpies by 0.05 eV per atom and volumes by 1.5% on average. Its competing phases and elements may have used any of our builds. Put on one zero, their energies agreed within 0.13 meV per atom in nine of ten, but about one magnetic run in fifty ended in another state."}, "notes": ["A learned potential took the relaxation's first steps, and DFT finished it. No distortion of lower symmetry was looked for, except any that an order of spins or orbitals brings, so the crystal may be unstable against one.", "The hull is built from a list of measured and predicted phases of these elements, in the same method. Most of those were relaxed by a learned potential and then loosely by DFT, which in a few left the potential's cell as it was.", "In our tests the cohesive energies of 22 transition metals missed by 0.4 eV per atom on average, and a compound carries its elements' errors in proportion.", "The states at the Fermi level are averaged over about 0.1 eV.", "A label such as Sc1 counts that element's sites, in the structure's order.", "Our list of phases has no other structure of this formula, so none was compared."], "values": {"formation_energy_eV_per_atom": -0.839, "energy_above_hull_meV_per_atom": 10, "cohesive_energy_eV_per_atom": 4.68, "band_gap_eV": 0.0, "states_at_fermi_level_per_eV_per_atom": 0.54, "unenhanced_sommerfeld_coefficient_mJ_per_K2_per_mol_of_atoms": 1.26, "density_g_per_cm3": 6.91, "volume_Å3_per_atom": 19.2, "magnetic_order": "none", "dimensions_of_bonding": 3, "is_polar": false, "nearest_neighbours_Å": {"Sc–Pd": 2.75, "Sr–Pd": 3.3}, "neighbours": {"Sr": "8 Pd at 3.30 Å and 4 Sr at 3.35 Å", "Sc1": "8 Pd (4 at 2.75 and 4 at 2.92 Å) and 5 Sc (1 at 3.26 and 4 at 3.35 Å)", "Sc2": "8 Pd (4 at 2.83 and 4 at 2.86 Å) and 6 Sc (1 at 3.22, 1 at 3.26 and 4 at 3.35 Å)", "Pd1": "8 Sc at 2.86 Å and 6 Pd (2 at 3.16 and 4 at 3.35 Å)", "Pd2": "4 Sc at 2.75 Å, 5 Pd (1 at 3.10 and 4 at 3.35 Å) and 4 Sr at 3.30 Å", "Pd3": "8 Sc (4 at 2.83 and 4 at 2.92 Å) and 6 Pd (1 at 3.10, 1 at 3.16 and 4 at 3.35 Å)"}, "shortest_distances_of_other_pairs_Å": {"Sr–Sc": 3.69}, "lowest_mixture_of_other_formulas": [{"formula": "ScPd", "space_group": "Pm-3m", "share_of_atoms": 0.6, "formation_energy_eV_per_atom": -0.908, "structure_is_from": "the Materials Project"}, {"formula": "Sc3Pd4", "space_group": "R-3", "share_of_atoms": 0.233, "formation_energy_eV_per_atom": -0.918, "structure_is_by_analogy": true}, {"formula": "Sr3Pd2", "space_group": "R-3", "share_of_atoms": 0.167, "formation_energy_eV_per_atom": -0.538, "structure_is_by_analogy": true}], "energy_above_that_mixture_meV_per_atom": 10}, "structure": {"cell": {"a": 3.349, "c": 17.116}, "sites": [["Sr", "1a", 0, 0, 0], ["Sc", "2g", 0, 0, 0.2156], ["Sc", "2g", 0, 0, 0.4059], ["Pd", "1d", 0.5, 0.5, 0.5], ["Pd", "2h", 0.5, 0.5, 0.1345], ["Pd", "2h", 0.5, 0.5, 0.3155]], "relaxed_in": "r²SCAN", "before_relaxation": {"source": "a calculated one from the Alexandria database", "space_group": "P4/mmm", "cell": {"a": 3.375, "c": 17.142}, "sites": [["Sr", "1a", 0, 0, 0], ["Sc", "2g", 0, 0, 0.2147], ["Sc", "2g", 0, 0, 0.4059], ["Pd", "1d", 0.5, 0.5, 0.5], ["Pd", "2h", 0.5, 0.5, 0.1335], ["Pd", "2h", 0.5, 0.5, 0.3154]]}}, "notes_on_the_results": {"notes": ["The formation energy is relative to fcc Sr (ferromagnetic in r²SCAN, unlike the real metal; the moments lower that metal by about 8 meV per Sr atom), hcp Sc (ferromagnetic in r²SCAN, unlike the real metal; the moments lower that metal by about 40 meV per Sc atom) and fcc Pd (ferromagnetic in r²SCAN, unlike the real metal; the moments lower that metal by about 10 meV per Pd atom).", "The relaxed crystal is itself among the listed phases, one from Alexandria.", "No lower state came from starting with parallel or opposed spins."]}, "run_times": {"relaxation_and_ground_state": ["The learned potential PET-MAD, first guess at the structure, which DFT may not use (10 atoms): 10 s on 4 vCPUs (AMD EPYC).", "r²SCAN single point, 11 runs: from 8 s (10 atoms, 162 k-points, light settings) to 57 s (20 atoms, 81 k-points, spin-polarised, light settings) on 4 vCPUs, summing to 3.6 min.", "r²SCAN relaxation (10 atoms, 256 k-points, 5 steps): 18 s on 4 vCPUs (Intel Xeon 6975P-C).", "r²SCAN single point with band energies (10 atoms, 288 k-points, bands at 141 k-points): 34 s on 4 vCPUs (Intel Xeon 6975P-C).", "Together these used 19 vCPU-minutes."]}}